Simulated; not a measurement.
{"film": "amorphous In–Ga oxide (In:Ga = 1:1)", "defect": "one added H", "method": "Plane-wave PAW DFT in VASP 6.6.1, with the potentials In_d, Ga_d_GW, Zn, O and H, at 450 eV, in a periodic amorphous cell of about 72 metal atoms, made self-consistent at the one k-point (¼, ¼, ¼). Each run begins with a rough one in PBEsol, which in a charged cell gives a BRMIX warning, as it starts from neutral atoms. Every run is a single point at a structure that r²SCAN relaxed in our DFT code, in a cell that a learned potential had quenched. A defect's structure is a minimum from a search about one site. It needn't be the lowest there, nor its charge the stable one. The cell has one defect for about 100 O, and a uniform background cancels any charge. Its O are matched to the perfect film's by the least movement, which also names any vacant site, and a distance from the defect is from the nearest of that site and its H. r²SCAN and LAK are meta-GGAs, and HSE06 is a screened hybrid. A shift is a core electron's binding energy, as XPS sees it, less its element's mean in the perfect cell. An initial-state shift has no hole, and is that of the depth of r²SCAN's 1s level, for the metals too. A shift with the hole comes from the cost in total energy of taking an electron from one atom's O 1s, In 3d, Ga 2p or Zn 2p shell and out of the cell, while the valence electrons relax, without spin, and the atoms and the other core electrons are held. That cost less the 1s level's depth is set against its mean over eight O, or two atoms of that metal, drawn at random from the perfect cell, and the difference is added to the initial-state shift. A defect's cell is aligned with the perfect one on the levels of the half of the atoms that lie furthest from the defect. The atoms described are any hydroxyl's O, the nearest metal to any H on metal and, where electrons are trapped, the nearby metal or pair of metals whose spheres gain most s electrons in r²SCAN. Beside an H, those must also match the metals that hold the electrons in our DFT code. If that leaves no O or no metal, the most changed one is added, which is that within 4 Å whose 1s level the defect moves most, up or down. In, Ga and Zn count as bonded to O within 2.65, 2.35 and 2.5 Å, and to H within 2.45, 2.2 and 2.25, and H to O within 1.3.", "film's_making": "The film is modelled by 8 cubic, periodic and stoichiometric cells of 180 atoms, with no surface and no hydrogen of their own. A learned potential cooled each from a melt, at 10 K/ps from 1,900 to 700 K, at no pressure. r²SCAN relaxed the cells to zero pressure, though a cube keeps a shear stress of about 1 GPa, and aged them: it put a vacancy (neutral, and +2) or a proton at each O, or a hydride beside each metal atom, relaxed, undid that and relaxed again, and kept any form that was over 0.04 eV lower with no O–O or metal–metal bond. A wider search can still find lower ones. A sputtered or ALD film isn't made so, and its structure may differ.", "known_errors": "An initial-state shift can have the wrong sign beside a defect: in our first 450 or so defects, r²SCAN's hole added 0.4 to 1.0 eV at a hydroxyl, and took 0.3 to 1.0 eV from a metal with trapped electrons, 0.2 ± 0.1 from a hydride's metal and 0.1 ± 0.2 from an O beside a vacancy. Beside a charged defect that was alone, with no free carriers, the shifts would be roughly 0.2 eV higher for each positive charge and lower for each negative one, which can be 100% of them, and that isn't added. The few drawn atoms leave the zero of the shifts with a hole unsure by about 0.04 eV, or 8% of a shift of 0.5 eV. In five defects' cells, a cutoff of 600 eV or four k-points moved r²SCAN's shifts by at most 0.01 eV, or 2% of their mean size. Between gases, such shifts were within about 5% of those of PySCF with all electrons, though each metal had only two or three gases. No larger cell was tried, and no second code has repeated a film.", "lab_check": "Against hydroxyls' measured O 1s shifts in eight crystalline hydroxides and oxyhydroxides, r²SCAN's were 14% (0.16 eV) off on average, mostly too small, which passes our bar of 25%. LAK's and HSE06's were 12% off. In amorphous InGaZnO₄, ZnGa₂O₄ and ZnAl₂O₄, seven separations of O 1s from a metal's line, less the same in that metal's own oxide, were 92% (0.23 eV) off in r²SCAN, which misses that bar, though the sources themselves scatter by 0.1 to 0.3 eV. The shifts of metal–metal bonds in GaSe and InSe had the right sign and were 33% too small, but are too few for a test. No shift at a vacancy or a hydride was checked.", "series": "XPS shifts: added H atoms in amorphous In–Ga oxide (In:Ga = 1:1)", "cell": {"name": "cell 4, site 131", "atoms_with_no_defect": "In36 Ga36 O108", "side_Å": 13.31, "film's_density_g/cm³": 6.02}, "charge": "−1", "hydrogen_is": "a hydroxyl", "atoms_within_4_Å_of_the_defect_or_described_below,_by_their_numbers_in_this_cell,_xyz_in_Å": "H 180: 0.00 0.00 0.00; O 151: -0.54 -0.42 0.69; O 149: 1.39 0.44 -1.47; O 161: -1.31 -0.26 -2.17; In 9: -2.14 -1.38 -0.63; In 7: 0.95 -1.52 2.03; Ga 51: 2.62 0.90 -0.11; O 131: 2.40 -0.17 1.38; In 16: -1.91 0.92 1.86; In 27: -0.01 1.75 -2.49; O 135: -0.41 3.08 -0.58; O 140: -0.34 2.31 2.26; Ga 46: 0.65 3.14 0.93; O 148: -0.14 -2.91 -1.77; O 144: -2.81 1.94 0.22; Ga 62: 2.13 -0.85 -2.56; O 86: -3.37 -0.55 0.90; O 127: 2.32 2.66 0.36; O 141: 1.04 -3.29 0.88; O 114: 2.62 -2.11 -1.32; Ga 47: 1.40 -3.42 -0.89; O 130: -0.74 -2.36 2.97; O 146: -2.08 -3.27 0.30; In 23: 1.46 3.99 -2.83", "about_this_form": ["This form is a minimum in r²SCAN, but not in HSE06. Relaxing it in HSE06 in our DFT code led to another structure, with a move of 0.5 Å and a formation energy about 0.1 eV lower. All values here, HSE06's included, are at r²SCAN's structure.", "Its H is bonded as at charge +1, and metals nearby trap the two further electrons. Except in Ga-rich films with no In, such forms nearly always lie over their site's form at +1 in HSE06, even with the Fermi level at the conduction edge.", "The film doesn't go back once this defect is undone, so its changes include a lasting rearrangement."], "atoms": [{"line": "O 1s of atom 151", "is": "a hydroxyl's O", "neighbours_(and_how_many_O_each_metal_has)": "In at 2.24 Å (6 O), In at 2.28 Å (5 O), In at 2.29 Å (6 O); H at 0.976 Å", "from_the_defect_Å": 0.98, "in_the_perfect_film": "In at 2.06 Å (5 O), In at 2.08 Å (6 O), In at 2.14 Å (6 O)", "moved_from_there_Å": 0.31, "initial-state_shift_in_r²SCAN_eV": 0.98, "of_which_the_change_from_the_perfect_film_eV": 1.45, "shift_with_the_hole_eV": {"r²SCAN": 1.54, "LAK": 1.69, "HSE06": 1.55}}, {"line": "In 3d of atom 23", "is": "a metal with a share of the trapped electrons", "neighbours": "O at 2.06, 2.11 and 2.17 Å; nearest metal In at 2.70 Å", "from_the_defect_Å": 5.11, "in_the_perfect_film": "O at 2.00, 2.02, 2.10 and 2.14 Å; nearest metal In at 3.19 Å", "moved_from_there_Å": 0.17, "s_electrons_gained_in_r²SCAN": 0.14, "initial-state_shift_in_r²SCAN_eV": -0.5, "of_which_the_change_from_the_perfect_film_eV": -0.01, "shift_with_the_hole_eV": {"r²SCAN": -0.98, "LAK": -1.04, "HSE06": -1.05}}, {"line": "In 3d of atom 27", "is": "a metal with a share of the trapped electrons", "neighbours": "O at 2.11, 2.17, 2.17, 2.37 and 2.41 Å; nearest metal In at 2.70 Å", "from_the_defect_Å": 3.04, "in_the_perfect_film": "O at 2.04, 2.10, 2.12, 2.15 and 2.16 Å; nearest metal Ga at 3.03 Å", "moved_from_there_Å": 0.6, "s_electrons_gained_in_r²SCAN": 0.06, "initial-state_shift_in_r²SCAN_eV": -0.23, "of_which_the_change_from_the_perfect_film_eV": 0.25, "shift_with_the_hole_eV": {"r²SCAN": -0.64, "LAK": -0.69, "HSE06": -0.73}}], "other_atoms_within_4_Å": {"columns": "the atom (and its neighbours), its distance from the defect in Å, its initial-state shift in r²SCAN, and the change in that from the perfect film, in eV", "rows": ["O 149 (InGa2) 2.07 0.37 0.32", "O 161 (In3Ga) 2.54 -0.19 -0.20", "In 9 (5 O) 2.62 0.37 0.40", "In 7 (6 O) 2.71 -0.15 0.35", "Ga 51 (4 O) 2.77 -0.07 0.07", "O 131 (In2Ga) 2.77 -0.10 0.04", "In 16 (6 O) 2.82 0.20 0.43", "O 135 (InGa2) 3.16 -0.27 -0.55", "O 140 (In3Ga, was In2Ga) 3.25 -0.17 0.12", "Ga 46 (4 O) 3.34 -0.05 -0.12", "O 148 (InGa2, was In2Ga2) 3.41 -0.47 -0.32", "O 144 (In2Ga) 3.42 0.00 0.16", "Ga 62 (4 O) 3.44 0.34 0.04", "O 86 (In3Ga) 3.53 0.51 0.39", "O 127 (Ga3) 3.55 0.09 -0.06", "O 141 (In2Ga) 3.56 -0.56 0.07", "O 114 (InGa2) 3.62 -0.10 -0.11", "Ga 47 (4 O) 3.80 -0.35 -0.12", "O 130 (In2Ga) 3.87 -0.63 0.07", "O 146 (InGa2) 3.89 -0.52 -0.07"]}, "initial-state_shifts_in_r²SCAN_of_the_cell's_107_O_other_than_a_hydroxyl's": {"mean_change_from_the_perfect_film_of_the_13_within_4_Å_eV": -0.01, "greatest_eV": {"here": 0.87, "at_the_same_sites_in_the_perfect_film": 0.99}, "number_over_+0.8_eV": {"here": 2, "at_the_same_sites_in_the_perfect_film": 1}}, "rough_addition_to_the_shifts_beside_the_defect_if_it_were_alone,_with_no_background_or_free_carriers,_as_a_point_charge_in_the_film's_calculated_static_permittivity_eV": -0.2, "mean_seconds_for_one_hole_on_16_vCPUs,_with_the_last_two_starting_from_r²SCAN's_orbitals": {"the start in PBEsol": 264, "r²SCAN": 489, "LAK": 539, "HSE06": 2991}, "run_times": ["r²SCAN ground state, with core levels and field gradients, in VASP, 2 runs (180 to 181 atoms): 800 to 1,009 s each on 16 vCPUs (AMD EPYC).", "single points with a core hole in r²SCAN, then LAK, then HSE06, in VASP, 3 runs (181 atoms): 3,961 to 4,521 s each on 16 vCPUs (Intel Xeon).", "LAK ground state, with core levels and field gradients, in VASP (181 atoms): 1,204 s on 16 vCPUs (AMD EPYC).", "HSE06 ground state, with core levels and field gradients, in VASP (181 atoms): 3,316 s on 16 vCPUs (Intel Xeon)."]}